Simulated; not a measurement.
{"formula": "SrLaNi2Sn4", "space_group": "Amm2", "property": "Bader charges", "method": {"name": "r²SCAN, with Bader's analysis of the density", "program": "our DFT code", "known_error": "In our tests on over 100 crystals, our DFT code's and VASP's mean charges of an element differed by 0.01 e in the median, and by about 0.3 e at most, in perchlorates, where our DFT code's match a calculation with all the electrons."}, "notes": ["Sites are numbered by element in the order of the structure's list, and are given only where an element's atoms differ by 0.05 e or more.", "A Bader charge is not an oxidation state: in a salt it's usually smaller, and in an alloy it also counts how the atoms share the space.", "Our own script averages the atoms' charges, and gives any maximum of the density on a bond between two like atoms of a non-metal or metalloid to those atoms.", "Electrons between the atoms, as in an electride, count as an atom's unless the density has a maximum there.", "The values leave out spin–orbit coupling."], "values": {"mean_charges_e": {"Sr": 1.37, "La": 1.49, "Ni": -0.63, "Sn": -0.4}, "charges_of_unlike_sites_e": {"Sn1": -0.11, "Sn2": -0.69, "Sn3": -0.69, "Sn4": -0.11}, "mean_basin_volumes_Å3": {"Sr": 19.5, "La": 24.1, "Ni": 17.4, "Sn": 28.3}}, "structure": {"cell": {"a": 4.537, "b": 4.553, "c": 18.528}, "sites": [["Sr", "2a", 0, 0, 0], ["La", "2b", 0.5, 0, 0.2209], ["Ni", "2a", 0, 0, 0.7889], ["Ni", "2b", 0.5, 0, 0.4253], ["Sn", "2a", 0, 0, 0.3589], ["Sn", "2a", 0, 0, 0.6553], ["Sn", "2b", 0.5, 0, 0.5616], ["Sn", "2b", 0.5, 0, 0.8578]], "relaxed_in": "r²SCAN", "starting_structure": "a calculated one from the Open Quantum Materials Database"}, "ground_state": {"method": "r²SCAN", "program": "our DFT code", "energy_above_hull_meV_per_atom": 0, "magnetic_order": "none"}, "run_times": {"this_property": ["Our DFT code, r²SCAN single point with Bader charges (8 atoms, 448 k-points): 74 s on 4 vCPUs (AMD EPYC)."]}}